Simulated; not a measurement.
{"subject": "4H-SiC with Te on 0.781% of the Si sites (3.8×10²⁰ cm⁻³)", "series": ["Dopants on 0.781% of the Si sites of 4H-SiC (3.8×10²⁰ cm⁻³)", "Te on Si in 4H-SiC"], "host": {"name": "4H-SiC", "space_group": "P6_3mc", "conventional_vectors_ang": {"a": [1.539, -2.665, 0.0], "b": [-3.078, 0.0, 0.0], "c": [0.0, 0.0, -10.077]}, "about": "Its lattice was relaxed beforehand in our DFT code, with r²SCAN.", "conduction_edge_at": "M", "valence_edge_at": "Γ"}, "cell": {"about": "One neutral dopant in a periodic cell with the undoped lattice, so the dopants form an ordered array, all of them substitutional, with no pairs, clusters or compensating defects. It doesn't show whether so much can be dissolved, or how much of it would be active in a real sample. In particular, one neutral dopant can't form a negative DX centre by taking another's electron.", "formula": "Si127C128Te", "nearest_dopants_apart_ang": 12.3, "vectors_ang": [[12.311, 0.0, 0.0], [-6.156, 10.662, 0.0], [0.0, 0.0, 20.154]]}, "structure": {"method": "r²SCAN in VASP 6.6.1 (our patched build), on a k-mesh of 3×3×3, through Γ, with our own optimiser. PBEsol first relaxed 12 starts with no symmetry in a cell of 72 atoms: the dopant on each of the 2 distinct sites, and on the best one or two, with its neighbours moved out or in, with a bond broken in either of two ways, and shaken. r²SCAN then relaxed the lowest few there, each with the symmetry that it nearly had, and the best once more with no symmetry and a bond stretched. The lowest, and up to three others that might be lower at this concentration, were then relaxed in this cell. A form with less symmetry is taken only if it's lower by about 0.03 eV. In r²SCAN, a dopant whose valence differs from the replaced atom's began with a moment, and unless one is given lost it, or was lower without it. A hybrid's own relaxation, which wasn't run, might trap a carrier that this leaves free.", "known_error": "The search can miss a lower form for a dopant with two or more spare electrons. ", "site": "Si 2b, beside 4 C (hexagonal)", "point_group": "3m", "keeps_the_site's_symmetry": true, "dopant's_move_ang": 0.37, "bonds_ang": ["C 2.088", "C 2.088", "C 2.088", "C 2.276"], "the_replaced_atom's_bonds_ang": ["C 1.886", "C 1.886", "C 1.886", "C 1.895"], "atoms_near_the_dopant_ang": ["Te 0.000 0.000 0.000", "C 1.793 1.035 -0.272", "C -1.793 1.035 -0.272", "C 0.000 -2.070 -0.272", "C 0.000 0.000 2.276", "Si 1.549 0.894 -2.172", "Si -1.549 0.894 -2.172", "Si 0.000 -1.789 -2.172", "Si -1.582 2.733 0.389", "Si 1.576 -2.737 0.389", "Si 3.158 0.004 0.389", "Si 1.582 2.733 0.389", "Si -3.158 0.004 0.389", "Si -1.576 -2.737 0.389", "C 1.553 -0.897 -2.773", "C 0.000 1.794 -2.773", "C -1.553 -0.897 -2.773", "Si 1.548 0.894 2.878", "Si -1.548 0.894 2.878", "Si 0.000 -1.787 2.878", "C 0.000 3.551 -0.256", "C 3.076 -1.776 -0.256", "C -3.076 -1.776 -0.256", "C -1.541 2.677 2.271", "C 1.548 -2.673 2.271", "C 3.089 -0.004 2.271", "C 1.541 2.677 2.271", "C -3.089 -0.004 2.271", "C -1.548 -2.673 2.271", "Si 0.000 3.561 -2.153", "Si 3.084 -1.780 -2.153", "Si -3.084 -1.780 -2.153"], "other_forms": [{"energy_over_it_eV": -0.02, "site": "Si 2a, beside 4 C (quasi-cubic)", "point_group": "m", "keeps_the_site's_symmetry": false, "dopant's_move_ang": 0.36, "bonds_ang": ["C 2.108", "C 2.108", "C 2.108", "C 2.222"]}], "notes": ["Another site or form lies close, and the other methods might prefer it."]}, "lattice_strain": {"method": "r²SCAN in VASP 6.6.1 (our patched build): the doped cell's stress, less the undoped cell's and corrected for the plane waves' cutoff and the forces left on its atoms, over the host's stiffness. This is the strain that would free the cell, to first order, averaged over the dopant's orientations. It includes the free carriers' own effect. The bands below are at the undoped lattice, and the gap's further change is the undoped host's under this strain, in r²SCAN.", "known_error": "Against measured lattices, for 17 dopants in Si, Ge, diamond, GaAs, GaSb and two oxides, the median error in the strain over the dopants' density was 0.25 Å³, or 9%, with every sign right, which passed our check. In those oxides, Nb's in SrTiO₃ was 1% too large, and Sn's in In₂O₃ 37% too small. It has no layered host.", "mean_linear_strain_percent": 0.141, "by_axis_percent": {"across c": 0.196, "along c": 0.031}, "linear_strain_over_the_dopants'_density_ang3": 3.73, "gap's_further_change_eV": 0.008}, "bands": {"method": "Each method is a self-consistent run in VASP 6.6.1 (our patched build) on the structure above, with a Gaussian smearing of 0.08 eV and no spin–orbit coupling. Our own script unfolds its orbitals by projecting them on the host's Bloch states. A doped cell's band edge is where most of the weight of the host's edge state has gone, so the dopant's own states may lie in the gap beyond it. Where the dopant splits degenerate states, an edge or valley is the mean of those that fold onto one k-point of the cell. Changes are from the same cell with no dopant, and an edge's own shift is against the mean potential at the cores of the host's atoms beyond the dopant's neighbours. A share on an atom is that of the weight within all the atoms' spheres. Carriers count as free where over half of their orbital (or 35%, if that gives a whole number of them) lies on the host's few states nearest the edge, or nearly all on its nearest dozen, and the edge itself holds some. Two filled orbitals that share one such state evenly count as one. The plane waves reach 430 eV, with the PAW files C_GW, Si_GW and Te_GW. The array folds host states near the conduction edge onto each other, and the dopant's self-consistent potential mixes them. The scattering potential is the root-mean-square matrix element between those that first become nearly level, about 0.00 eV from the edge and 1.18 Å⁻¹ apart, times the cell's volume. Where a second band is nearly level at the same wavevector, the mean includes the element with it too, which may be zero by symmetry. In the Born approximation the rate of scattering between them goes as its square. It isn't a mobility, and says nothing of scattering between other states. It's left out where the dopant mixes them strongly with further levels. Levels are from the doped cell's valence edge, and their ranges are over the k-points that were run. The dopant's own are the states with over a quarter of their weight on it, within the energies that were looked at.", "known_error": "Which of a dopant's carriers are bound, and its own levels, weren't checked against measurements, and one dopant in a cell can't be a mixture of charge states. Mo on 6.25% of In₂O₃'s In sites has no free electrons here in HSE06, though measured Mo-doped films have 2 to 5×10²⁰ cm⁻³. In our tests on F in ZnO and Al in Si, a cutoff of 620 eV with finer grids moved the meta-GGAs' change of gap, Fermi level and mass by at most 1%. For Al in 54 atoms of Si, a finer k-mesh moved HSE06's by 3%, 1% and under 1%. The array's shape matters. For 147 dopants in two shapes of cell, scaled to one concentration, r²SCAN's change of gap differed by a median of 0.012 eV (28% of it), and for one in ten by over 0.04 eV, or more than its own size.", "r²SCAN, a meta-GGA": {"k_mesh": "3×3×3, through Γ", "spin": "It was run without spin.", "outcome": "It gives no free carriers.", "undoped_gap_eV": 2.605, "gap_change_eV": 0.01, "conduction_edge": {"shift_eV": -0.005, "weight_kept_percent": 90, "on_the_dopant_percent": 1.8, "split_between": [{"shift_eV": -0.02, "weight_percent": 66}, {"shift_eV": 0.039, "weight_percent": 24}]}, "valence_edge": {"shift_eV": -0.015, "weight_kept_percent": 99, "on_the_dopant_percent": 0.2}, "gap_between_the_cell's_filled_and_empty_bands_at_the_k_points_run_eV": 0.626, "scattering_potential_for_electrons_eV_ang3": 49.0, "impurity_bands_in_the_gap": [{"mean_eV": 1.84, "range_eV": [1.6, 1.97], "filled_percent": 100, "on_the_dopant_percent": 33, "on_its_neighbours_percent": 33, "can_hold_electrons": 2}], "dopant's_own_levels": [{"shell": "p", "lies": "in the gap", "mean_eV": 1.84, "range_eV": [1.6, 1.97], "filled_percent": 100, "on_the_dopant_percent": 33}], "energies_looked_at_eV": [-1.2, 5.7], "notes": ["The cell's own gap is narrower than that between these edges, since other states lie between them."]}, "TASK, a meta-GGA made for band gaps": {"k_mesh": "3×3×3, through Γ", "spin": "It was run without spin.", "outcome": "It gives no free carriers.", "undoped_gap_eV": 2.955, "gap_change_eV": 0.015, "conduction_edge": {"shift_eV": 0.001, "weight_kept_percent": 92, "on_the_dopant_percent": 1.8, "split_between": [{"shift_eV": -0.02, "weight_percent": 66}, {"shift_eV": 0.054, "weight_percent": 26}]}, "valence_edge": {"shift_eV": -0.014, "weight_kept_percent": 99, "on_the_dopant_percent": 0.2}, "gap_between_the_cell's_filled_and_empty_bands_at_the_k_points_run_eV": 0.833, "conduction_band_at_the_level_that_one_electron_for_each_dopant_would_reach": {"slope_over_the_undoped_band's": 0.93, "at_each_pair_of_k_points": [0.87, 0.88, 0.96, 0.98], "with_only_the_seven_nearest_put_down_to_the_array": 0.93, "with_the_array's_own_slowing": 0.95, "weight_kept_percent": 89, "on_the_dopant_percent": 3.1, "mostly_in_its_shell": "p", "on_the_replaced_atom_when_undoped_percent": 0.6}, "scattering_potential_for_electrons_eV_ang3": 62.0, "impurity_bands_in_the_gap": [{"mean_eV": 1.99, "range_eV": [1.74, 2.12], "filled_percent": 100, "on_the_dopant_percent": 33, "on_its_neighbours_percent": 33, "can_hold_electrons": 2}], "dopant's_own_levels": [{"shell": "p", "lies": "in the gap", "mean_eV": 1.99, "range_eV": [1.74, 2.12], "filled_percent": 100, "on_the_dopant_percent": 33}], "energies_looked_at_eV": [-1.2, 6.3], "notes": ["The cell's own gap is narrower than that between these edges, since other states lie between them."]}, "LAK, a meta-GGA made for gaps and bonding": {"k_mesh": "3×3×3, through Γ", "spin": "It was run without spin.", "outcome": "It gives no free carriers.", "undoped_gap_eV": 3.008, "gap_change_eV": 0.008, "conduction_edge": {"shift_eV": -0.006, "weight_kept_percent": 91, "on_the_dopant_percent": 1.9, "split_between": [{"shift_eV": -0.023, "weight_percent": 66}, {"shift_eV": 0.037, "weight_percent": 25}]}, "valence_edge": {"shift_eV": -0.014, "weight_kept_percent": 99, "on_the_dopant_percent": 0.2}, "gap_between_the_cell's_filled_and_empty_bands_at_the_k_points_run_eV": 0.867, "conduction_band_at_the_level_that_one_electron_for_each_dopant_would_reach": {"slope_over_the_undoped_band's": 0.93, "at_each_pair_of_k_points": [0.88, 0.88, 0.96, 0.98], "with_only_the_seven_nearest_put_down_to_the_array": 0.93, "with_the_array's_own_slowing": 0.93, "weight_kept_percent": 89, "on_the_dopant_percent": 3.2, "mostly_in_its_shell": "p", "on_the_replaced_atom_when_undoped_percent": 0.6}, "scattering_potential_for_electrons_eV_ang3": 50.0, "impurity_bands_in_the_gap": [{"mean_eV": 2.02, "range_eV": [1.8, 2.13], "filled_percent": 100, "on_the_dopant_percent": 34, "on_its_neighbours_percent": 32, "can_hold_electrons": 2}], "dopant's_own_levels": [{"shell": "p", "lies": "in the gap", "mean_eV": 2.02, "range_eV": [1.8, 2.13], "filled_percent": 100, "on_the_dopant_percent": 34}], "energies_looked_at_eV": [-1.1, 6.1], "notes": ["The cell's own gap is narrower than that between these edges, since other states lie between them."]}, "no_result": {"HSE06": "It wasn't run in this cell."}, "agreement": "The methods agree on the number of free carriers. At the undoped lattice the gap widens in r²SCAN and TASK, and changes by no more than 0.01 eV in LAK."}, "run_times": ["PBEsol relaxation of a doped cell in VASP, 12 runs (72 atoms): 255 to 819 s each on 8 vCPUs (AMD EPYC, Intel Xeon).", "r²SCAN relaxation of a doped cell in VASP, 8 runs (72 to 256 atoms): 606 to 8,506 s each on 32 vCPUs (AMD EPYC).", "r²SCAN bands of the doped cell in VASP (256 atoms): 2,521 s on 32 vCPUs (AMD EPYC).", "r²SCAN bands of the undoped cell in VASP (256 atoms): 2,647 s on 32 vCPUs (AMD EPYC).", "TASK bands of the doped cell in VASP (256 atoms): 2,398 s on 32 vCPUs (Intel Xeon).", "TASK bands of the undoped cell in VASP (256 atoms): 3,277 s on 32 vCPUs (AMD EPYC).", "LAK bands of the doped cell in VASP (256 atoms): 4,350 s on 32 vCPUs (AMD EPYC).", "LAK bands of the undoped cell in VASP (256 atoms): 4,668 s on 32 vCPUs (Intel Xeon).", "r²SCAN stress of the doped cell in VASP (256 atoms): 5,571 s on 32 vCPUs (AMD EPYC).", "r²SCAN stress of the undoped cell in VASP (256 atoms): 3,316 s on 32 vCPUs (AMD EPYC)."]}